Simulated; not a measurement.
{"formula": "Zr2Fe3Si", "space_group": "P6_3/mmc", "property": "surface energy and work function", "of": {"face": "(1 0 -1 0)", "termination": "Zr2Fe, with 2 Fe at 0.72 Å beneath it as cut"}, "method": {"name": "r²SCAN on a slab", "program": "dft", "known_error": "In our r²SCAN tests on four faces of Fe and Ni, work functions were 0.25 to 1.0 eV too low, and Fe's mean surface energy matched measurement; other magnets' are untested."}, "notes": ["The slab was started in the crystal's magnetic order, and no other was tried at the face.", "The surface stress is rough: in our test on one face of a metal, it went from 0.8 to 1.9 N/m with the mesh and the thickness.", "The moments are sizes, for each element's outermost atoms, however deep those lie. Each is within a sphere whose radius is about 0.4 of its atom's shortest bond, so a change in that bond at the face changes the value by that alone.", "The cut breaks 29.5 Zr–Fe (2.92 Å), 9.8 Fe–Fe (2.45 Å), 9.8 Zr–Si (2.92 Å) and 9.8 Zr–Zr (3.06 Å) bonds per nm², for the two new faces together.", "The slab is bare and stoichiometric. A learned potential (PET-OMat) chose its cut and starting positions, from which r²SCAN relaxed it. A reconstruction may have been missed, and no other thickness was tried.", "The remaining notes are on the crystal's structure and ground state.", "r²SCAN can give a metal moments that are too large, or that the real one lacks, and can choose the wrong order."], "values": {"surface_energy_J_per_m2": 2.39, "work_function_eV": 3.87, "tensile_surface_stress_averaged_over_directions_N_per_m": 2.7, "outer_atoms_move_out_from_slab_middle_A": {"Zr": 0.03, "Fe": -0.01}, "moment_within_spheres_of_topmost_atoms_μB": {"Fe": 2.9, "Zr": 0.55}, "their_moment_within_spheres_in_the_crystal_μB": {"Fe": 2.23, "Zr": 0.59}}, "structure": {"cell": {"a": 4.982, "c": 8.166}, "sites": [["Zr", "4f", "1/3", "2/3", 0.0631], ["Fe", "6h", 0.8307, 0.6614, 0.25], ["Si", "2a", 0, 0, 0]], "relaxed_in": "r²SCAN", "starting_structure": "a calculated one from the Materials Project", "slab": {"atoms": 36, "thickness_A": 12.9, "surface_cell": {"a": 4.98, "b": 8.17, "gamma": 90.0}}}, "ground_state": {"method": "r²SCAN", "program": "dft", "energy_above_hull_meV_per_atom": 0, "magnetic_order": "ferrimagnetic"}, "run_times": {"this_property": ["The learned potential PET-OMat, first guess at the structure, which DFT may not use (12 atoms): 8 s on 4 vCPUs (Intel Xeon).", "The learned potential PET-OMat, screening and relaxations of candidate slabs, 3 runs (at most 96 atoms): from 48 s (1 face) to 4.2 min (12 faces) on 16 vCPUs, summing to 5.9 min.", "r²SCAN relaxation in a fixed cell, 4 runs (spin-polarised, cell with vacuum): from 76 s (24 atoms, 64 k-points, 5 steps) to 5.0 min (48 atoms, 32 k-points, 5 steps) on 16 vCPUs (AMD EPYC), summing to 11 min.", "r²SCAN single point, 8 runs (spin-polarised): from 22 s (12 atoms, 968 k-points) to 3.2 min (48 atoms, 77 k-points, cell with vacuum) on 16 vCPUs (AMD EPYC), summing to 13 min.", "Together these used 7.9 vCPU-hours.", "These runs were for 4 cuts of its faces together."]}}